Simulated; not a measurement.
{"material": "Pd₂Si on AlN(0001)", "family": "contacts to nitride semiconductors", "design": {"semiconductor": "AlN", "face": "(0001)", "contact": "Pd2Si"}, "name": "Pd₂Si on AlN(0001)", "semiconductor": "AlN", "semiconductor_face": "(0001)", "contact": "Pd2Si", "contact_structure": "Fe₂P type", "contact_space_group": "P-62m", "spin": "none, so any magnetic order is left out", "terminating_element": null, "segregated_element": null, "method": "Periodic cells of alternating semiconductor and contact, each with two interfaces and its own orientation of the contact, which takes the strain. The learned potential PET-MAD chose each cell's endings and arrangement. Our DFT code then relaxed all but the semiconductor's middle in r²SCAN (PAW, 480 eV). A barrier joins r²SCAN's Fermi level to the bulk's HSE06 band edges through the electrostatic potential in that middle, with spin–orbit coupling in the valence edge. It is the named face's, and the interface energy is the mean of that face's and the opposite one's. The interface energy is against the bulk semiconductor and the strained contact, whose strain energy is the learned potential's, at the chemical potentials given, which are in the middle of any range that is left free, and against the pure element for any added atoms. That with no reservoir has each cell at the potentials that favour it least, of those that the two crystals allow. A relaxation has settled once its forces are under 0.12 eV/Å and the next step promises under 0.03 eV, or once they are under 0.35 eV/Å and two steps have gained under 0.03 eV.", "check_against_measurements": {"summary": "This method failed its comparison with measurements on such contacts. Against published electron barriers of 13 contacts on GaN and AlN, it was 1.16 eV off (root mean square), though studies of n-type and p-type layers differ by more than that among themselves. Within one study, the difference between two contacts was 1.00 eV off, which is worse than the 0.42 eV of predicting none. AlGaN₂, BN, most compounds and interface energies are unchecked. That comparison came before the search was made to favour stoichiometric faces, and a rerun of most of its cases was still worse than predicting none. The calculated gaps of GaN and AlN are 3.15 and 5.61 eV, against a measured 3.43 (Liu et al., MRS Proceedings) and 6.02 (Physical Review B 82, 075208, 2010). So these values are this method's, and aren't known to be a real contact's.", "properties": {}}, "notes": ["on this polar face the barrier is rough, as the potential's slope in the semiconductor's middle is followed in a straight line to the face", "every interface is clean and at 0 K; the search lets the outer 3 to 4 Å of each crystal mix, which for a reactive metal can take up most or all of the contact, as that may be only 11 Å thick", "the search is short and can miss the lowest arrangement, and the barriers have no image lowering or band bending", "the k-mesh is shifted to leave out the zone's centre, so states at a band's very edge aren't sampled; a negative barrier means that the Fermi level lies in the band, and its size is rough", "VASP supplied the band edges' small steps from the k-mesh to the true extrema, and the spin–orbit shift", "in choosing the cells, any more or less N than a stoichiometric face has was priced at whichever end of the semiconductor's range of chemical potentials favours it least", "the search could add or remove outer atoms, so the element that meets the contact needn't be the one that usually ends this face"], "electron_barrier_eV": 2.7, "hole_barrier_eV": 2.91, "hse06_band_gap_eV": 5.61, "interface_energy_J_per_m2": 2.21, "interface_energy_with_no_reservoir_J_per_m2": 2.27, "values_are": "means over the cells", "cells_without_a_result": 0, "barrier_standard_error_eV": 0.19, "barrier_standard_error_is": "from the 0.27 eV by which such a contact's cells usually scatter", "chemical_potentials_against_the_elements_eV": {"Al": -1.63, "N": -1.63, "Pd": -0.52, "Si": -1.04}, "cells": [{"contact_face": "(10-10)", "contact_strains_percent": [2.4, -4.0], "area_angstrom2": 66.8, "formula": "Al72N72Pd48Si25", "electron_barrier_eV": 2.72, "hole_barrier_eV": 2.89, "interface_energy_J_per_m2": 2.22, "rough_electron_barrier_at_the_opposite_face_eV": 2.78, "k_mesh": [4, 4, 1], "largest_force_eV_per_angstrom": 0.098, "relaxation_settled": true, "thickest_mixed_layer_angstrom": 0.0, "contact_atoms": 73, "contact_atoms_over_3.6_angstrom_from_the_semiconductors": 54, "structure_from_the_learned_potential": {"lattice_angstrom": [[6.212, 0.0, 0.0], [0.0, 10.759, 0.0], [-2.799, 4.446, 38.602]], "species": ["Pd", "Pd", "Si", "Si", "Si", "Pd", "Pd", "Pd", "Pd", "Pd", "Pd", "Pd", "Pd", "Pd", "Pd", "Si", "Si", "Si", "Si", "N", "N", "N", "N", "N", "N", "N", "N", "Al", "Al", "Al", "Al", "Al", "Al", "Al", "Al", "N", "N", "N", "N", "N", "N", "N", "N", "Al", "Al", "Al", "Al", "Al", "Al", "Al", "Al", "N", "N", "N", "N", "N", "N", "N", "N", "Al", "Al", "Al", "Al", "Al", "Al", "Al", "Al", "N", "N", "N", "N", "N", "N", "N", "N", "Al", "Al", "Al", "Al", "Al", "Al", "Al", "Al", "N", "N", "N", "N", "N", "N", "N", "N", "Al", "Al", "Al", "Al", "Al", "Al", "Al", "Al", "N", "N", "N", "N", "N", "N", "N", "N", "Al", "Al", "Al", "Al", "Al", "Al", "Al", "Al", "N", "N", "N", "N", "N", "N", "N", "N", "Al", "Al", "Al", "Al", "Al", "Al", "Al", "Al", "N", "N", "N", "N", "N", "N", "N", "N", "Al", "Al", "Al", "Al", "Al", "Al", "Al", "Al", "N", "N", "N", "N", "N", "N", "N", "N", "Al", "Al", "Al", "Al", "Al", "Al", "Al", "Al", "Pd", "Pd", "Pd", "Pd", "Pd", "Si", "Si", "Si", "Pd", "Pd", "Pd", "Pd", "Si", "Si", "Si", "Pd", "Pd", "Pd", "Pd", "Pd", "Pd", "Si", "Si", "Si", "Pd", "Pd", "Pd", "Pd", "Pd", "Pd", "Si", "Si", "Si", "Pd", "Pd", "Pd", "Pd", "Pd", "Pd", "Si", "Si", "Si", "Pd", "Pd", "Pd", "Pd", "Pd", "Pd", "Si", "Si", "Si", "Pd", "Pd", "Pd"], "cartesian_positions_angstrom": [[3.019, 2.695, -15.124], [2.954, 6.394, -14.82], [5.509, 2.691, -14.762], [5.476, 9.853, -14.463], [5.438, 6.319, -14.551], [0.959, 0.942, -14.537], [0.901, 4.406, -14.534], [0.766, 8.041, -14.237], [3.034, 9.53, -13.927], [4.492, 0.976, -13.362], [4.381, 4.504, -13.361], [4.177, 7.432, -12.451], [2.122, 2.624, -12.403], [0.433, 10.144, -12.305], [0.468, 5.917, -12.31], [1.795, 8.003, -12.056], [2.641, 0.27, -12.046], [2.79, 5.483, -11.981], [4.424, 2.735, -11.918], [3.06, 0.021, -10.325], [4.639, 8.042, -10.269], [1.594, 8.075, -10.272], [0.002, 10.729, -10.219], [3.07, 5.366, -10.233], [4.668, 2.7, -10.221], [1.566, 2.687, -10.221], [0.024, 5.399, -10.199], [4.659, 9.83, -9.766], [0.052, 1.752, -9.706], [6.185, 7.176, -9.702], [4.695, 4.54, -9.664], [1.505, 4.45, -9.638], [1.52, 9.863, -9.634], [3.147, 7.182, -9.618], [3.064, 1.804, -9.61], [4.638, 9.863, -7.824], [6.211, 1.792, -7.795], [0.006, 7.192, -7.784], [4.655, 4.487, -7.78], [1.563, 9.855, -7.763], [3.102, 7.163, -7.75], [3.115, 1.782, -7.752], [1.555, 4.474, -7.747], [6.196, 10.754, -7.2], [4.662, 8.08, -7.185], [0.004, 5.394, -7.179], [4.672, 2.69, -7.169], [1.546, 2.683, -7.162], [3.114, 10.746, -7.159], [3.102, 5.371, -7.152], [1.55, 8.065, -7.154], [-0.005, -0.004, -5.294], [3.108, -0.004, -5.272], [1.552, 2.684, -5.272], [6.21, 5.383, -5.281], [4.662, 2.69, -5.279], [3.107, 5.377, -5.267], [1.553, 8.068, -5.269], [4.659, 8.073, -5.284], [4.66, 9.861, -4.676], [1.549, 9.863, -4.679], [6.211, 1.787, -4.679], [4.662, 4.483, -4.675], [3.107, 1.792, -4.677], [1.55, 4.481, -4.678], [6.209, 7.174, -4.677], [3.109, 7.174, -4.677], [4.659, 9.863, -2.781], [1.553, 9.863, -2.781], [6.212, 1.793, -2.781], [4.659, 4.483, -2.781], [3.106, 1.793, -2.781], [1.553, 4.483, -2.781], [6.212, 7.173, -2.781], [3.106, 7.173, -2.781], [0.0, 0.0, -2.193], [3.106, 0.0, -2.193], [1.553, 2.69, -2.193], [6.212, 5.38, -2.193], [4.659, 2.69, -2.193], [3.106, 5.38, -2.193], [1.553, 8.069, -2.193], [4.659, 8.069, -2.193], [0.0, 0.0, -0.294], [3.106, 0.0, -0.294], [1.553, 2.69, -0.294], [6.212, 5.38, -0.294], [4.659, 2.69, -0.294], [3.106, 5.38, -0.294], [1.553, 8.069, -0.294], [4.659, 8.069, -0.294], [4.659, 9.863, 0.294], [1.553, 9.863, 0.294], [6.212, 1.793, 0.294], [4.659, 4.483, 0.294], [3.106, 1.793, 0.294], [1.553, 4.483, 0.294], [6.212, 7.173, 0.294], [3.106, 7.173, 0.294], [4.659, 9.863, 2.193], [1.553, 9.863, 2.193], [6.212, 1.793, 2.193], [4.659, 4.483, 2.193], [3.106, 1.793, 2.193], [1.553, 4.483, 2.193], [6.212, 7.173, 2.193], [3.106, 7.173, 2.193], [0.0, 0.0, 2.781], [3.106, 0.0, 2.781], [1.553, 2.69, 2.781], [6.212, 5.38, 2.781], [4.659, 2.69, 2.781], [3.106, 5.38, 2.781], [1.553, 8.069, 2.781], [4.659, 8.069, 2.781], [-0.001, -0.002, 4.683], [3.103, -0.002, 4.69], [1.553, 2.693, 4.683], [6.215, 5.381, 4.689], [4.658, 2.695, 4.687], [3.104, 5.382, 4.692], [1.554, 8.068, 4.689], [4.658, 8.064, 4.692], [4.659, 9.858, 5.257], [1.548, 9.858, 5.262], [6.212, 1.794, 5.25], [4.66, 4.492, 5.265], [3.104, 1.796, 5.256], [1.553, 4.483, 5.27], [6.215, 7.172, 5.27], [3.103, 7.172, 5.275], [6.211, 1.794, 7.153], [3.105, 1.796, 7.166], [4.66, 9.857, 7.168], [4.664, 4.5, 7.179], [1.543, 9.86, 7.178], [0.009, 7.174, 7.186], [1.553, 4.475, 7.19], [3.101, 7.175, 7.198], [4.666, 2.7, 7.712], [3.104, 10.756, 7.71], [6.202, 0.011, 7.729], [4.666, 8.067, 7.745], [1.544, 2.676, 7.744], [3.103, 5.376, 7.758], [0.009, 5.386, 7.76], [1.55, 8.074, 7.772], [4.663, 2.713, 9.615], [3.101, 10.756, 9.62], [6.183, 0.023, 9.66], [4.675, 8.063, 9.669], [1.539, 2.636, 9.679], [0.028, 5.387, 9.698], [3.092, 5.366, 9.696], [1.55, 8.096, 9.729], [3.137, 1.79, 10.19], [1.532, 9.91, 10.236], [3.125, 7.177, 10.264], [4.648, 9.866, 10.254], [4.685, 4.473, 10.27], [1.538, 4.422, 10.279], [-0.0, 7.174, 10.331], [6.158, 1.809, 10.345], [0.263, 10.734, 12.559], [4.248, 1.77, 12.555], [4.216, 8.941, 12.604], [4.221, 5.413, 12.599], [0.22, 3.581, 12.645], [2.677, 10.755, 12.654], [2.66, 3.56, 12.697], [2.559, 7.183, 12.83], [0.15, 7.182, 12.991], [1.834, 1.762, 14.135], [1.842, 5.306, 14.188], [1.834, 9.053, 14.192], [5.713, 9.057, 14.528], [5.739, 1.766, 14.522], [5.707, 5.32, 14.517], [3.973, 3.549, 14.872], [3.95, 10.775, 14.903], [3.932, 7.184, 14.918], [0.819, 3.548, 16.094], [0.84, 7.176, 16.084], [0.843, 10.782, 16.135], [2.643, 1.801, 16.415], [2.655, 5.378, 16.43], [2.657, 8.975, 16.447], [4.959, 1.774, 16.851], [4.972, 5.377, 16.833], [4.979, 8.974, 16.856], [1.216, 1.794, 18.335], [1.202, 5.371, 18.311], [1.204, 8.958, 18.336], [5.78, 3.567, 18.315], [5.787, 7.168, 18.354], [5.79, 10.772, 18.359], [3.333, 3.58, 18.318], [3.353, 7.175, 18.384], [3.336, 10.748, 18.373], [4.962, 1.795, 19.853], [4.977, 5.333, 19.829], [5.016, 8.996, 19.877], [2.655, 1.824, 20.276], [2.653, 5.32, 20.21], [2.685, 8.993, 20.199], [0.825, 3.538, 20.543], [0.891, 7.131, 20.56], [0.881, 10.827, 20.571], [4.066, 3.505, 21.914], [3.956, 7.135, 21.722], [4.008, 10.852, 21.893], [5.75, 1.849, 22.223], [5.775, 5.28, 22.096], [5.765, 9.049, 22.14], [1.873, 1.895, 22.592], [1.917, 5.178, 22.475], [1.942, 9.04, 22.431]]}, "structure_relaxed_in_r2scan": {"lattice_angstrom": [[6.212, 0.0, 0.0], [0.0, 10.759, 0.0], [-2.711, 4.488, 38.558]], "species": ["Pd", "Pd", "Si", "Si", "Si", "Pd", "Pd", "Pd", "Pd", "Pd", "Pd", "Pd", "Pd", "Pd", "Pd", "Si", "Si", "Si", "Si", "N", "N", "N", "N", "N", "N", "N", "N", "Al", "Al", "Al", "Al", "Al", "Al", "Al", "Al", "N", "N", "N", "N", "N", "N", "N", "N", "Al", "Al", "Al", "Al", "Al", "Al", "Al", "Al", "N", "N", "N", "N", "N", "N", "N", "N", "Al", "Al", "Al", "Al", "Al", "Al", "Al", "Al", "N", "N", "N", "N", "N", "N", "N", "N", "Al", "Al", "Al", "Al", "Al", "Al", "Al", "Al", "N", "N", "N", "N", "N", "N", "N", "N", "Al", "Al", "Al", "Al", "Al", "Al", "Al", "Al", "N", "N", "N", "N", "N", "N", "N", "N", "Al", "Al", "Al", "Al", "Al", "Al", "Al", "Al", "N", "N", "N", "N", "N", "N", "N", "N", "Al", "Al", "Al", "Al", "Al", "Al", "Al", "Al", "N", "N", "N", "N", "N", "N", "N", "N", "Al", "Al", "Al", "Al", "Al", "Al", "Al", "Al", "N", "N", "N", "N", "N", "N", "N", "N", "Al", "Al", "Al", "Al", "Al", "Al", "Al", "Al", "Pd", "Pd", "Pd", "Pd", "Pd", "Si", "Si", "Si", "Pd", "Pd", "Pd", "Pd", "Si", "Si", "Si", "Pd", "Pd", "Pd", "Pd", "Pd", "Pd", "Si", "Si", "Si", "Pd", "Pd", "Pd", "Pd", "Pd", "Pd", "Si", "Si", "Si", "Pd", "Pd", "Pd", "Pd", "Pd", "Pd", "Si", "Si", "Si", "Pd", "Pd", "Pd", "Pd", "Pd", "Pd", "Si", "Si", "Si", "Pd", "Pd", "Pd"], "cartesian_positions_angstrom": [[2.938, 2.673, -15.146], [2.845, 6.355, -14.742], [5.389, 2.656, -14.797], [5.391, 9.832, -14.436], [5.374, 6.299, -14.539], [0.862, 0.942, -14.548], [0.796, 4.345, -14.543], [0.677, 8.04, -14.247], [2.936, 9.508, -13.818], [4.457, 0.954, -13.337], [4.404, 4.493, -13.321], [4.23, 7.43, -12.467], [2.123, 2.628, -12.358], [0.454, 10.154, -12.3], [0.53, 5.892, -12.314], [1.772, 8.007, -12.064], [2.616, 0.294, -12.017], [2.828, 5.506, -11.97], [4.439, 2.724, -11.902], [3.051, 0.032, -10.3], [4.644, 8.047, -10.251], [1.607, 8.077, -10.267], [0.002, 10.728, -10.195], [3.081, 5.376, -10.213], [4.668, 2.698, -10.198], [1.566, 2.693, -10.178], [0.037, 5.408, -10.187], [4.656, 9.836, -9.761], [0.052, 1.75, -9.689], [6.196, 7.185, -9.706], [4.705, 4.545, -9.667], [1.515, 4.459, -9.634], [1.519, 9.861, -9.63], [3.151, 7.188, -9.619], [3.065, 1.81, -9.594], [4.637, 9.866, -7.81], [6.212, 1.793, -7.772], [0.011, 7.196, -7.777], [4.661, 4.49, -7.773], [1.564, 9.854, -7.751], [3.104, 7.166, -7.741], [3.117, 1.784, -7.732], [1.559, 4.479, -7.733], [6.197, 10.754, -7.2], [4.665, 8.082, -7.188], [0.007, 5.398, -7.182], [4.673, 2.694, -7.165], [1.548, 2.687, -7.162], [3.114, 10.748, -7.155], [3.106, 5.374, -7.154], [1.554, 8.066, -7.152], [-0.004, -0.002, -5.288], [3.108, -0.001, -5.264], [1.552, 2.687, -5.266], [6.211, 5.386, -5.277], [4.663, 2.694, -5.27], [3.11, 5.38, -5.262], [1.554, 8.07, -5.262], [4.661, 8.075, -5.281], [4.661, 9.862, -4.678], [1.55, 9.864, -4.681], [6.212, 1.789, -4.681], [4.664, 4.486, -4.677], [3.108, 1.794, -4.679], [1.551, 4.484, -4.682], [6.21, 7.175, -4.68], [3.11, 7.175, -4.68], [4.659, 9.863, -2.781], [1.553, 9.863, -2.781], [6.212, 1.793, -2.781], [4.659, 4.483, -2.781], [3.106, 1.793, -2.781], [1.553, 4.483, -2.781], [6.212, 7.173, -2.781], [3.106, 7.173, -2.781], [0.0, 0.0, -2.193], [3.106, 0.0, -2.193], [1.553, 2.69, -2.193], [6.212, 5.38, -2.193], [4.659, 2.69, -2.193], [3.106, 5.38, -2.193], [1.553, 8.069, -2.193], [4.659, 8.069, -2.193], [0.0, 0.0, -0.294], [3.106, 0.0, -0.294], [1.553, 2.69, -0.294], [6.212, 5.38, -0.294], [4.659, 2.69, -0.294], [3.106, 5.38, -0.294], [1.553, 8.069, -0.294], [4.659, 8.069, -0.294], [4.659, 9.863, 0.294], [1.553, 9.863, 0.294], [6.212, 1.793, 0.294], [4.659, 4.483, 0.294], [3.106, 1.793, 0.294], [1.553, 4.483, 0.294], [6.212, 7.173, 0.294], [3.106, 7.173, 0.294], [4.659, 9.863, 2.193], [1.553, 9.863, 2.193], [6.212, 1.793, 2.193], [4.659, 4.483, 2.193], [3.106, 1.793, 2.193], [1.553, 4.483, 2.193], [6.212, 7.173, 2.193], [3.106, 7.173, 2.193], [0.0, 0.0, 2.781], [3.106, 0.0, 2.781], [1.553, 2.69, 2.781], [6.212, 5.38, 2.781], [4.659, 2.69, 2.781], [3.106, 5.38, 2.781], [1.553, 8.069, 2.781], [4.659, 8.069, 2.781], [-0.001, -0.003, 4.676], [3.104, -0.002, 4.682], [1.553, 2.693, 4.678], [6.216, 5.379, 4.686], [4.658, 2.696, 4.681], [3.104, 5.381, 4.69], [1.553, 8.065, 4.685], [4.657, 8.06, 4.687], [4.66, 9.855, 5.259], [1.548, 9.857, 5.264], [6.213, 1.792, 5.253], [4.661, 4.491, 5.274], [3.105, 1.796, 5.258], [1.554, 4.482, 5.281], [6.214, 7.169, 5.278], [3.102, 7.17, 5.286], [6.211, 1.789, 7.144], [3.106, 1.794, 7.155], [4.661, 9.849, 7.155], [4.665, 4.498, 7.181], [1.543, 9.856, 7.166], [0.005, 7.168, 7.186], [1.556, 4.472, 7.195], [3.097, 7.168, 7.204], [4.667, 2.694, 7.724], [3.107, 10.752, 7.713], [6.202, 0.006, 7.739], [4.664, 8.065, 7.766], [1.544, 2.667, 7.757], [3.106, 5.37, 7.791], [0.01, 5.382, 7.79], [1.542, 8.076, 7.79], [4.67, 2.705, 9.608], [3.114, 10.751, 9.596], [6.188, 0.016, 9.642], [4.668, 8.057, 9.673], [1.538, 2.624, 9.665], [0.035, 5.384, 9.712], [3.097, 5.36, 9.723], [1.536, 8.104, 9.716], [3.136, 1.777, 10.194], [1.543, 9.921, 10.24], [3.103, 7.184, 10.272], [4.653, 9.874, 10.268], [4.704, 4.453, 10.313], [1.542, 4.4, 10.301], [-0.005, 7.175, 10.366], [6.163, 1.793, 10.349], [0.137, 10.783, 12.701], [4.156, 1.8, 12.525], [4.161, 8.925, 12.573], [4.163, 5.391, 12.604], [0.127, 3.546, 12.717], [2.587, 10.756, 12.612], [2.55, 3.557, 12.686], [2.48, 7.181, 12.809], [0.08, 7.176, 12.987], [1.816, 1.757, 14.148], [1.798, 5.319, 14.177], [1.801, 9.045, 14.172], [5.672, 9.01, 14.517], [5.713, 1.777, 14.501], [5.658, 5.326, 14.507], [3.929, 3.561, 14.858], [3.952, 10.76, 14.835], [3.888, 7.178, 14.883], [0.861, 3.558, 16.106], [0.893, 7.18, 16.107], [0.876, 10.759, 16.136], [2.662, 1.769, 16.395], [2.67, 5.378, 16.404], [2.668, 8.98, 16.412], [4.975, 1.762, 16.814], [4.983, 5.402, 16.813], [4.977, 8.954, 16.838], [1.235, 1.79, 18.306], [1.217, 5.367, 18.29], [1.22, 8.961, 18.314], [5.798, 3.561, 18.27], [5.809, 7.168, 18.356], [5.81, 10.769, 18.33], [3.358, 3.584, 18.254], [3.378, 7.175, 18.455], [3.362, 10.74, 18.356], [4.969, 1.802, 19.809], [5.0, 5.309, 19.806], [5.039, 9.01, 19.861], [2.67, 1.827, 20.265], [2.678, 5.305, 20.187], [2.707, 8.992, 20.187], [0.856, 3.525, 20.504], [0.968, 7.133, 20.493], [0.914, 10.84, 20.52], [4.08, 3.493, 21.908], [3.951, 7.133, 21.688], [4.024, 10.876, 21.88], [5.761, 1.816, 22.162], [5.769, 5.315, 22.06], [5.765, 9.066, 22.125], [1.852, 1.889, 22.595], [1.907, 5.172, 22.443], [1.931, 9.078, 22.408]]}}, {"contact_face": "(0001)", "contact_strains_percent": [-4.0, -4.0], "area_angstrom2": 33.4, "formula": "Al36N36Pd24Si12", "electron_barrier_eV": 2.67, "hole_barrier_eV": 2.94, "interface_energy_J_per_m2": 2.2, "rough_electron_barrier_at_the_opposite_face_eV": 3.84, "k_mesh": [6, 6, 1], "largest_force_eV_per_angstrom": 0.1, "relaxation_settled": true, "thickest_mixed_layer_angstrom": 0.0, "contact_atoms": 36, "contact_atoms_over_3.6_angstrom_from_the_semiconductors": 27, "structure_from_the_learned_potential": {"lattice_angstrom": [[6.212, 0.0, 0.0], [-3.106, 5.38, 0.0], [-2.888, 0.232, 38.046]], "species": ["Pd", "Pd", "Pd", "Si", "Si", "Pd", "Pd", "Pd", "Si", "N", "N", "N", "N", "Al", "Al", "Al", "Al", "N", "N", "N", "N", "Al", "Al", "Al", "Al", "N", "N", "N", "N", "Al", "Al", "Al", "Al", "N", "N", "N", "N", "Al", "Al", "Al", "Al", "N", "N", "N", "N", "Al", "Al", "Al", "Al", "N", "N", "N", "N", "Al", "Al", "Al", "Al", "N", "N", "N", "N", "Al", "Al", "Al", "Al", "N", "N", "N", "N", "Al", "Al", "Al", "Al", "N", "N", "N", "N", "Al", "Al", "Al", "Al", "Pd", "Pd", "Pd", "Si", "Si", "Si", "Pd", "Pd", "Pd", "Si", "Pd", "Pd", "Pd", "Si", "Si", "Pd", "Pd", "Pd", "Si", "Pd", "Pd", "Pd", "Si", "Si", "Pd", "Pd", "Pd"], "cartesian_positions_angstrom": [[-0.816, 4.131, -14.104], [3.039, 2.592, -14.105], [-0.663, 1.322, -14.106], [1.557, 4.476, -14.097], [1.556, 0.89, -13.379], [3.256, 4.699, -12.276], [0.896, 2.895, -12.274], [3.619, 0.46, -12.274], [-1.549, 2.683, -12.059], [4.659, 2.686, -10.286], [3.116, 5.344, -10.183], [1.518, 2.694, -10.184], [3.129, 0.023, -10.184], [1.553, 4.48, -9.655], [3.058, 1.794, -9.669], [-1.526, 4.519, -9.668], [0.021, 1.747, -9.668], [-1.541, 4.472, -7.763], [-0.013, 1.784, -7.762], [3.106, 1.806, -7.764], [1.552, 4.48, -7.738], [3.111, 0.004, -7.177], [1.544, 2.69, -7.177], [3.108, 5.369, -7.178], [-1.554, 2.687, -7.164], [0.003, -0.002, -5.272], [-1.554, 2.688, -5.267], [3.104, 0.002, -5.271], [1.55, 2.686, -5.271], [1.552, 4.482, -4.687], [3.103, 1.793, -4.682], [-1.552, 4.483, -4.682], [0.0, 1.79, -4.682], [1.553, 4.483, -2.781], [3.106, 1.793, -2.781], [-1.553, 4.483, -2.781], [0.0, 1.793, -2.781], [0.0, 0.0, -2.193], [-1.553, 2.69, -2.193], [3.106, 0.0, -2.193], [1.553, 2.69, -2.193], [0.0, 0.0, -0.294], [-1.553, 2.69, -0.294], [3.106, 0.0, -0.294], [1.553, 2.69, -0.294], [1.553, 4.483, 0.294], [3.106, 1.793, 0.294], [-1.553, 4.483, 0.294], [0.0, 1.793, 0.294], [1.553, 4.483, 2.193], [3.106, 1.793, 2.193], [-1.553, 4.483, 2.193], [0.0, 1.793, 2.193], [0.0, 0.0, 2.781], [-1.553, 2.69, 2.781], [3.106, 0.0, 2.781], [1.553, 2.69, 2.781], [0.001, 0.0, 4.688], [-1.554, 2.691, 4.69], [3.106, -0.002, 4.688], [1.553, 2.69, 4.694], [1.555, 4.487, 5.266], [3.108, 1.79, 5.265], [-1.553, 4.485, 5.268], [-0.003, 1.792, 5.264], [3.109, 1.785, 7.176], [-0.006, 1.794, 7.175], [1.56, 4.489, 7.178], [-1.552, 4.486, 7.183], [1.554, 2.69, 7.72], [4.654, 2.693, 7.743], [0.004, 5.373, 7.756], [0.004, 0.006, 7.756], [1.556, 2.686, 9.62], [4.639, 2.697, 9.668], [0.014, 5.362, 9.694], [0.012, 0.023, 9.697], [3.09, 1.791, 10.232], [0.001, 1.832, 10.247], [-1.55, 4.476, 10.288], [1.567, 4.453, 10.271], [0.158, 2.931, 12.605], [2.587, 4.321, 12.65], [2.564, 1.496, 12.705], [4.867, 1.141, 12.866], [-1.336, 4.697, 12.988], [1.766, 2.927, 14.536], [0.55, 5.042, 14.605], [0.497, 0.801, 14.606], [4.244, 2.916, 14.619], [-1.332, 4.709, 16.534], [0.162, 2.916, 16.47], [2.579, 1.516, 16.448], [2.58, 4.316, 16.465], [4.879, 1.124, 16.564], [1.776, 2.913, 18.33], [0.522, 5.057, 18.346], [0.549, 0.763, 18.346], [4.249, 2.923, 18.346], [-1.333, 4.708, 20.219], [0.156, 2.889, 20.198], [2.604, 1.527, 20.205], [2.56, 4.328, 20.2], [4.88, 1.122, 20.436], [1.773, 2.915, 22.08], [0.459, 5.012, 22.072], [0.607, 0.728, 22.073], [4.251, 3.003, 22.073]]}, "structure_relaxed_in_r2scan": {"lattice_angstrom": [[6.212, 0.0, 0.0], [-3.106, 5.38, 0.0], [-2.895, 0.227, 38.106]], "species": ["Pd", "Pd", "Pd", "Si", "Si", "Pd", "Pd", "Pd", "Si", "N", "N", "N", "N", "Al", "Al", "Al", "Al", "N", "N", "N", "N", "Al", "Al", "Al", "Al", "N", "N", "N", "N", "Al", "Al", "Al", "Al", "N", "N", "N", "N", "Al", "Al", "Al", "Al", "N", "N", "N", "N", "Al", "Al", "Al", "Al", "N", "N", "N", "N", "Al", "Al", "Al", "Al", "N", "N", "N", "N", "Al", "Al", "Al", "Al", "N", "N", "N", "N", "Al", "Al", "Al", "Al", "N", "N", "N", "N", "Al", "Al", "Al", "Al", "Pd", "Pd", "Pd", "Si", "Si", "Si", "Pd", "Pd", "Pd", "Si", "Pd", "Pd", "Pd", "Si", "Si", "Pd", "Pd", "Pd", "Si", "Pd", "Pd", "Pd", "Si", "Si", "Pd", "Pd", "Pd"], "cartesian_positions_angstrom": [[-0.832, 4.16, -14.127], [3.046, 2.572, -14.113], [-0.63, 1.338, -14.123], [1.565, 4.48, -14.143], [1.561, 0.899, -13.328], [3.24, 4.719, -12.289], [0.919, 2.914, -12.294], [3.622, 0.436, -12.289], [-1.545, 2.694, -12.048], [4.657, 2.688, -10.286], [3.119, 5.342, -10.18], [1.512, 2.7, -10.183], [3.133, 0.029, -10.18], [1.553, 4.484, -9.649], [3.054, 1.799, -9.663], [-1.523, 4.524, -9.661], [0.02, 1.747, -9.662], [-1.539, 4.475, -7.758], [-0.014, 1.786, -7.758], [3.105, 1.809, -7.759], [1.553, 4.483, -7.735], [3.113, 0.007, -7.174], [1.543, 2.693, -7.173], [3.108, 5.37, -7.174], [-1.553, 2.69, -7.158], [0.004, -0.001, -5.269], [-1.553, 2.69, -5.262], [3.105, 0.004, -5.269], [1.55, 2.688, -5.268], [1.553, 4.483, -4.687], [3.103, 1.794, -4.681], [-1.551, 4.485, -4.682], [0.0, 1.79, -4.682], [1.553, 4.483, -2.781], [3.106, 1.793, -2.781], [-1.553, 4.483, -2.781], [0.0, 1.793, -2.781], [0.0, 0.0, -2.193], [-1.553, 2.69, -2.193], [3.106, 0.0, -2.193], [1.553, 2.69, -2.193], [0.0, 0.0, -0.294], [-1.553, 2.69, -0.294], [3.106, 0.0, -0.294], [1.553, 2.69, -0.294], [1.553, 4.483, 0.294], [3.106, 1.793, 0.294], [-1.553, 4.483, 0.294], [0.0, 1.793, 0.294], [1.553, 4.483, 2.193], [3.106, 1.793, 2.193], [-1.553, 4.483, 2.193], [0.0, 1.793, 2.193], [0.0, 0.0, 2.781], [-1.553, 2.69, 2.781], [3.106, 0.0, 2.781], [1.553, 2.69, 2.781], [0.003, 0.001, 4.686], [-1.554, 2.691, 4.686], [3.108, -0.004, 4.685], [1.554, 2.689, 4.689], [1.558, 4.484, 5.264], [3.108, 1.788, 5.262], [-1.551, 4.484, 5.268], [-0.002, 1.794, 5.263], [3.109, 1.78, 7.166], [-0.006, 1.798, 7.169], [1.566, 4.484, 7.17], [-1.55, 4.486, 7.178], [1.558, 2.686, 7.728], [4.649, 2.69, 7.747], [0.012, 5.37, 7.758], [0.006, 0.01, 7.758], [1.565, 2.681, 9.62], [4.629, 2.696, 9.656], [0.029, 5.35, 9.674], [0.019, 0.033, 9.68], [3.094, 1.773, 10.258], [-0.005, 1.845, 10.248], [-1.543, 4.481, 10.262], [1.586, 4.452, 10.279], [0.153, 2.915, 12.65], [2.549, 4.332, 12.702], [2.576, 1.525, 12.753], [4.855, 1.15, 12.824], [-1.342, 4.707, 12.917], [1.759, 2.933, 14.583], [0.496, 5.018, 14.629], [0.523, 0.781, 14.618], [4.246, 2.959, 14.631], [-1.334, 4.707, 16.534], [0.153, 2.892, 16.501], [2.592, 1.522, 16.47], [2.564, 4.329, 16.484], [4.871, 1.119, 16.617], [1.776, 2.917, 18.363], [0.474, 5.02, 18.353], [0.604, 0.747, 18.355], [4.238, 2.971, 18.352], [-1.336, 4.707, 20.212], [0.146, 2.86, 20.222], [2.639, 1.534, 20.227], [2.537, 4.355, 20.222], [4.881, 1.122, 20.603], [1.773, 2.917, 22.11], [0.399, 4.957, 22.095], [0.692, 0.707, 22.093], [4.227, 3.076, 22.095]]}}], "notes_on_the_results": {"notes": ["the search could add or remove atoms at the chemical potentials given, as if from a reservoir, and the interface energy includes what that gained; had the two crystals been their only source, with pure elements left over, the same cells would give 2.27 J/m², or less if those elements reacted in turn"]}, "run_times": ["structure search with the learned potential PET-MAD, 2 runs (108 to 217 atoms): 522 to 663 s each on 16 vCPUs (AMD EPYC, Intel Xeon).", "r²SCAN relaxation in our DFT code, 2 runs (108 to 217 atoms): 229 to 519 s each on 16 vCPUs (AMD EPYC).", "r²SCAN single point in our DFT code (217 atoms): 1,388 s on 16 vCPUs (AMD EPYC).", "r²SCAN single point in our DFT code (108 atoms): 111 s on 16 vCPUs (AMD EPYC)."]}